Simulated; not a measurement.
{"formula": "FeTaMoO6", "space_group": "P4_2nm", "property": "dielectric response", "method": {"name": "r²SCAN+U (U = 2.5 eV on Fe and 2.7 eV on Mo) finite displacements for the vibrations and the Born charges, by forces and Berry phases, and HSE06 perturbation theory for the electronic permittivity, at 0 K, in its magnetic order", "program": "dft", "known_error": "In our tests of this method on magnetic insulators in which HSE06 gave a value, most of them with a U, the electronic permittivity was typically 5% from the measured one (12 crystals, whose mean errors reached 10%), and the static one typically 7% (15, many measured at room temperature, whose mean errors reached 21%), but no tested crystal had a moment on a 4d or 5d metal."}, "notes": ["Perturbation theory here doesn't take r²SCAN with spin, so the electronic permittivity is HSE06's, on the same structure.", "The indices and the reflectance, at normal incidence, hold well below the gap and above the vibrations, and the polarisability is by Clausius and Mossotti's relation. A single permittivity is a mean over directions, and the single index and the reflectance follow from the mean electronic permittivity. The principal indices are listed lowest first, and the birefringence is their spread.", "Tensors have x along a and y in the plane of a and b, and a Born tensor is that of the atom at its site's listed position, with a row for each direction of the field. An element's sites are numbered in the structure's order.", "The listed frequencies are harmonic, at Γ and transverse, with each degenerate set given once. Stability away from Γ wasn't calculated.", "The static permittivity is for a cell that keeps its shape, so it leaves out any part from a piezoelectric strain.", "The values leave out spin–orbit coupling.", "The remaining notes are on the crystal's structure and ground state.", "The gap in r²SCAN+U may be too narrow, but a U on Mo or W can also open a gap in a crystal that is really a metal.", "r²SCAN+U can choose the wrong magnetic order, or give one to a crystal that really has none."], "caution": "Some of these results are doubtful; see the notes after them.", "structure": {"cell": {"a": 4.676, "c": 9.383}, "sites": [["Fe", "2a", 0, 0, 0], ["Ta", "2a", 0, 0, 0.3367], ["Mo", "2a", 0, 0, 0.6649], ["O", "4c", 0.1923, 0.1923, 0.4973], ["O", "4c", 0.2058, 0.2058, 0.8214], ["O", "4c", 0.2139, 0.2139, 0.1789]], "relaxed_in": "r²SCAN+U (U = 2.5 eV on Fe and 2.7 eV on Mo)", "starting_structure": "a calculated one from the Alexandria database"}, "values": {"static_permittivity": 56.1, "electronic_permittivity": 5.93, "ionic_permittivity": 50.1, "refractive_index": 2.43, "principal_refractive_indices": [2.421, 2.441, 2.441], "birefringence": 0.019, "reflectance_below_the_gap": 0.174, "electronic_polarisability_Å3_per_formula_unit": 15.2, "static_permittivity_tensor": [[68.1, 0, 0], [0, 68.1, 0], [0, 0, 31.9]], "electronic_permittivity_tensor": [[5.96, 0, 0], [0, 5.96, 0], [0, 0, 5.86]], "born_charges_e": [{"site": "Fe", "mean": 2.58, "tensor": [[2.74, -0.43, 0], [-0.43, 2.74, 0], [0, 0, 2.25]]}, {"site": "Ta", "mean": 7.79, "tensor": [[7.69, -0.7, 0], [-0.7, 7.69, 0], [0, 0, 8.0]]}, {"site": "Mo", "mean": 7.4, "tensor": [[7.5, -1.6, 0], [-1.6, 7.5, 0], [0, 0, 7.2]]}, {"site": "O1", "mean": -2.73, "tensor": [[-2.14, -0.85, 0.03], [-0.85, -2.14, 0.03], [0.05, 0.05, -3.93]]}, {"site": "O2", "mean": -3.01, "tensor": [[-3.3, -1.87, -0.78], [-1.87, -3.3, -0.78], [-0.86, -0.86, -2.43]]}, {"site": "O3", "mean": -3.14, "tensor": [[-3.53, -2.22, 0.93], [-2.22, -3.53, 0.93], [0.61, 0.61, -2.36]]}], "infrared_active_frequencies_cm-1": [50, 137, 162, 195, 204, 222, 245, 269, 290, 299, 306, 390, 412, 432, 445, 504, 516, 561, 593, 616, 666, 840], "permittivity_that_each_adds": [15.6, 0.65, 7.14, 10.2, 1.3, 2.19, 2.92, 0.2, 1.04, 0.57, 3.99, 0.03, 0.0, 0.11, 0.0, 3.23, 0.31, 0.53, 0.01, 0.01, 0.03, 0.02], "other_optical_frequencies_cm-1": [118, 136, 195, 197, 237, 251, 312, 402, 410, 424, 481, 596, 644, 694, 862], "highest_polar_longitudinal_frequency_cm-1": 851}, "ground_state": {"method": "r²SCAN+U", "program": "dft", "energy_above_hull_meV_per_atom": 51, "magnetic_order": "antiferromagnetic"}, "notes_on_the_results": {"notes": ["Of the 50.1 that the ions add to the mean permittivity, 15.6 comes from the vibration at 50 cm⁻¹ (kinetic energy 74% Ta and 20% Mo), 10.2 from that at 195 cm⁻¹ (60% O, 28% Fe and 12% Mo) and 7.14 from that at 162 cm⁻¹ (64% O, 16% Ta and 13% Fe). The polar vibrations' mean frequency, weighted by what each adds and taken over inverse squares, is 84 cm⁻¹.", "The lowest optical vibration's kinetic energy is 74% Ta and 20% Mo, and the highest one's 98% O.", "Where the gap without exact exchange is narrow or closed, as it is here, HSE06's electronic permittivity can be far off.", "For comparison, the crystal was relaxed again and calculated wholly in PBEsol, with a U of 3.5 eV on Fe and 4.38 eV on Mo. Its volume there is 0.7% smaller. Its gap on the k-mesh is then 1.11 eV. That gives a mean electronic permittivity of 7.28 and a static one of 51.7, with the lowest vibration at 57 cm⁻¹. That relaxation, and any run in PBEsol with phonons or Berry phases, count in this record's times, but not in its values."]}, "run_times": {"this_property": ["r²SCAN+U finite-difference Γ-point phonons with their ground state (36 atoms, 75 k-points, spin-polarised): 46 min on 16 vCPUs (AMD EPYC).", "r²SCAN+U single point with Berry-phase polarisation, 22 runs (36 atoms, 6×6×6 k-mesh, spin-polarised): 85 s to 9.3 min each on 16 vCPUs, summing to 94 min.", "HSE06 single point (36 atoms, 32 k-points, spin-polarised): 9.0 min on 16 vCPUs (Intel Xeon).", "HSE06 DFPT permittivity and Born charges with their ground state (36 atoms, 32 k-points, further k-points of its own for the field's response, spin-polarised): 22 min on 32 vCPUs (Intel Xeon).", "PBEsol+U single point, 2 runs (36 atoms, 32 k-points, spin-polarised): 34 to 53 s each on 4 vCPUs (Intel Xeon).", "PBEsol+U single point (36 atoms, 100 k-points, spin-polarised): 26 s on 16 vCPUs (Intel Xeon).", "PBEsol+U search for the lowest filling of the orbitals (36 atoms, 9 k-points, spin-polarised, light settings): 2.9 min on 4 vCPUs (Intel Xeon).", "PBEsol+U relaxation (36 atoms, 32 k-points, spin-polarised, 7 steps): 38 s on 16 vCPUs (Intel Xeon).", "PBEsol+U single point with band energies, 3 runs (36 atoms, 100 k-points, spin-polarised): from 17 s (bands at 14 k-points) to 63 s (bands at 40 k-points) on 16 vCPUs, summing to 2.2 min.", "PBEsol+U DFPT Γ-point phonons, permittivity and Born charges with their ground state (36 atoms, 75 k-points, 144-point k-mesh for the field's response in a reduced basis, spin-polarised): 2.5 h on 32 vCPUs (Intel Xeon).", "Together these used 133 vCPU-hours."]}}